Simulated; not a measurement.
{"formula": "ScPd6Ga", "space_group": "Cmmm", "property": "relaxed structure and formation energy", "method": {"name": "r²SCAN", "program": "dft", "known_error": "On alloys and other crystals with few anions or none in our tests, it missed measured formation enthalpies by 0.05 eV per atom and volumes by 1.5% on average. Its competing phases and elements may have used any of our builds. Put on one zero, their energies agreed within 0.13 meV per atom in nine of ten, but about one magnetic run in fifty ended in another state."}, "notes": ["A learned potential took the relaxation's first steps, and DFT finished it. No distortion of lower symmetry was looked for, except any that an order of spins or orbitals brings, so the crystal may be unstable against one.", "The hull is built from a list of measured and predicted phases of these elements, in the same method. Most of those were relaxed by a learned potential and then loosely by DFT, which in a few left the potential's cell as it was.", "In our tests the cohesive energies of 22 transition metals missed by 0.4 eV per atom on average, and a compound carries its elements' errors in proportion.", "The states at the Fermi level are averaged over about 0.1 eV.", "A label such as Pd1 counts that element's sites, in the structure's order.", "The formation energy is relative to hcp Sc (ferromagnetic in r²SCAN, unlike the real metal; the moments lower that metal by about 40 meV per Sc atom), fcc Pd (ferromagnetic in r²SCAN, unlike the real metal; the moments lower that metal by about 10 meV per Pd atom) and α-Ga.", "Our list of phases has no other structure of this formula, so none was compared."], "structure": {"cell": {"a": 7.684, "b": 8.044, "c": 3.934}, "sites": [["Sc", "2a", 0, 0, 0], ["Pd", "4e", 0.25, 0.25, 0], ["Pd", "4h", 0.2709, 0, 0.5], ["Pd", "4j", 0, 0.2388, 0.5], ["Ga", "2b", 0.5, 0, 0]], "relaxed_in": "r²SCAN", "before_relaxation": {"source": "a calculated one from the Alexandria database", "space_group": "Cmmm", "cell": {"a": 7.883, "b": 7.988, "c": 3.962}, "sites": [["Sc", "2a", 0, 0, 0], ["Pd", "4e", 0.25, 0.25, 0], ["Pd", "4h", 0.2583, 0, 0.5], ["Pd", "4j", 0, 0.2496, 0.5], ["Ga", "2b", 0.5, 0, 0]]}}, "values": {"formation_energy_eV_per_atom": -0.668, "energy_above_hull_meV_per_atom": 21, "cohesive_energy_eV_per_atom": 4.6, "band_gap_eV": 0.0, "states_at_fermi_level_per_eV_per_atom": 0.46, "unenhanced_sommerfeld_coefficient_mJ_per_K2_per_mol_of_atoms": 1.09, "density_g_per_cm3": 10.29, "volume_Å3_per_atom": 15.2, "magnetic_order": "none", "dimensions_of_bonding": 3, "is_polar": false, "nearest_neighbours_Å": {"Pd–Ga": 2.64, "Pd–Pd": 2.74, "Sc–Pd": 2.75}, "neighbours": {"Sc": "12 Pd (4 at 2.75, 4 at 2.78 and 4 at 2.86 Å) [cuboctahedron]", "Pd1": "8 Pd (4 at 2.75 and 4 at 2.82 Å), 2 Ga at 2.78 Å and 2 Sc at 2.78 Å [cuboctahedron]", "Pd2": "2 Ga at 2.64 Å, 8 Pd (2 at 2.74, 4 at 2.82 and 2 at 2.83 Å) and 2 Sc at 2.86 Å [cuboctahedron]", "Pd3": "8 Pd (2 at 2.74, 4 at 2.75 and 2 at 2.83 Å), 2 Sc at 2.75 Å and 2 Ga at 2.88 Å [cuboctahedron]", "Ga": "12 Pd (4 at 2.64, 4 at 2.78 and 4 at 2.88 Å) [cuboctahedron]"}, "shortest_distances_of_other_pairs_Å": {"Sc–Ga": 3.84, "Sc–Sc": 3.93, "Ga–Ga": 3.93}, "lowest_mixture_of_other_formulas": [{"formula": "Pd13Ga5", "space_group": "C2/m", "share_of_atoms": 0.45, "formation_energy_eV_per_atom": -0.558, "structure_is_from": "the Materials Project"}, {"formula": "ScPd3", "space_group": "Pm-3m", "share_of_atoms": 0.4, "formation_energy_eV_per_atom": -0.867, "structure_is_from": "the Materials Project"}, {"formula": "ScPd5", "space_group": "Cmmm", "share_of_atoms": 0.15, "formation_energy_eV_per_atom": -0.607, "structure_is_from": "OQMD"}], "energy_above_that_mixture_meV_per_atom": 21}, "notes_on_the_results": {"notes": ["The relaxed crystal is itself among the listed phases, one from Alexandria.", "No lower state came from starting with parallel spins."]}, "run_times": {"relaxation_and_ground_state": ["The learned potential PET-MAD, first guess at the structure, which DFT may not use (8 atoms): 13 s on 4 vCPUs (Intel Xeon).", "r²SCAN single point, 5 runs (8 atoms): from 8 s (250 k-points, light settings) to 20 s (792 k-points) on 4 vCPUs (AMD EPYC), summing to 67 s.", "r²SCAN relaxation, 2 runs (8 atoms): 14 s (300 k-points, 10 steps) and 15 s (792 k-points, 5 steps) on 16 vCPUs (AMD EPYC).", "r²SCAN single point with band energies (8 atoms, 350 k-points, bands at 283 k-points): 9 s on 16 vCPUs (AMD EPYC).", "Together these used 15 vCPU-minutes."]}}